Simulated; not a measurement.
{"material": "amorphous SiO₂/largely crystalline HfO₂ with an oxide layer of In, at 3.6×10¹⁴ cations/cm²", "family": "thinner and thicker dipole layers between amorphous silica and largely crystalline hafnia", "design": {"dopant": "In", "codopant": null, "share": 50, "cations": 4}, "added_cations_1e14_per_cm2": {"In": 3.63}, "method": "Learned potentials made this structure. NEP89 quenched the two films, and PET-MAD relaxed them, and then, with every mass set to 25 u, melted the middle of the stack at 5000 K, held it at 3200 K for 4.5 ps, cooled it to 1400 K in 9 ps and then to 100 K, and relaxed it. r²SCAN at 500 eV (PAW, Γ point, dipole correction) then relaxed it for up to 12 steps, towards 0.12 eV/Å. Atoms tagged 0 stayed where the potentials put them, and those tagged 2 moved as one body. The undoped stacks' and crystalline oxides' values were calculated beforehand in the DFT code, with the same PAW files. A threshold shift is the vacuum step of a blank, which is the same stack with a layer of HfO₂, less this stack's. The blank's layer has as many cations as this one. What HSE06 adds to the blank is taken from a blank with eight. No cell was tested for whether bonds still join the silica to the hafnia.", "check_against_measurements": "At this dose the method failed its check. With La, Al and Y, mean shifts from the blank were 0.165 V off, where predicting no shift gives 0.166, though the three came out in the measured order. From the stack with no layer, which wasn't the check's zero, they were 0.05 V off. The measured values were interpolated or scaled from other doses, and the other elements and quantities are unchecked at this one. No measured shift was compared for In.", "limits": "There is no silicon channel, gate metal or fixed charge, and the layer was put at the interface by hand. The potentials have no explicit long-range electrostatics. PET-MAD's energies favour large dipoles more than r²SCAN's do, so it probably exaggerates differences between layers. The slab's free faces can set its gap. The melt's height is fixed by an assumed volume for each oxide, which the added thickness mostly repeats.", "note": "This is one small glass. Its step scatters from glass to glass by 0.6 to 1.2 V, depending on the layer, so only the mean of many is a prediction. A state's shares are as the DFT code divides it among the atoms, and another division would give other shares.", "zero_of_the_shifts": "The blank only adds HfO₂ to HfO₂, which should shift nothing, yet its vacuum step lies 0.21 ± 0.05 V from that of the stack with no layer, for an unknown cause. So the zero of these shifts is unsure by about that much, and those from the blank were mostly more negative than the measured ones. This layer's mean shift is negative from the blank and positive from the stack with no layer, so the calculation doesn't show which way it moves a threshold.", "threshold_shift_of_all_cells_V": {"mean": -0.152, "standard_error": 0.062, "cells": 127, "mean_from_the_stack_with_no_layer": 0.06}, "r2SCAN": {"vacuum_step_hafnia_less_silica_eV": -0.726, "slab_gap_eV": 3.412, "highest_filled_state_shares": {"O": 0.94, "Si": 0.01, "Hf": 0.04, "In": 0.01}, "lowest_empty_state_shares": {"O": 0.55, "Si": 0.04, "Hf": 0.08, "In": 0.33}, "threshold_shift_V": -0.334, "largest_force_left_eV_per_angstrom": 0.115, "dopants": {"In": {"effective_coordination_number": 4.35, "oxygen_bond_angstrom": 2.107, "share_of_its_oxygens_on_Si": 0.6, "share_of_its_oxygens_on_Hf": 0.47}}, "Si_O_Si_bridges": 41, "oxygens_on_one_Si": 13, "O_O_bonds": 0}, "structure_from_the_learned_potentials": {"cell_angstrom": [10.5, 10.5, 28.0], "elements": "O O Si O O O O Si Si O O Si O O O Si O O Si Si Si O O Si O O O Si O O Si Si O O O O O Si Si O O O Si Si O O Si O O Si O O O O O O O O O Si O Si Si O O O O Si Si O O Si Hf O O O Hf Hf O O O Hf O Hf O Hf Hf O O Hf Hf O O O O Hf O O O O Hf Hf O Hf Hf O O O O O O O O O Hf Hf Hf Hf O O O O O Hf O O Hf O O O O Hf O O O Hf Hf O O O Hf O O O In O O In In O O O In O", "tags": "1000101110101100011011011111001100111011010100010001010111100101000010001122121211112122222221222112121221121122111212221221111111121222112212211111111111", "positions_angstrom": [[9.553, 2.788, 10.7], [0.514, 7.755, 8.134], [7.578, 5.099, 6.172], [5.448, 2.96, 7.526], [10.317, 0.368, 11.504], [6.96, 9.418, 5.955], [0.842, 9.387, 13.394], [8.665, 3.698, 11.832], [2.674, 0.541, 9.652], [1.35, 4.02, 5.588], [0.179, 1.252, 14.112], [0.034, 3.964, 6.572], [1.282, 1.429, 9.706], [5.985, 8.022, 13.931], [3.249, 5.728, 5.818], [6.077, 6.374, 8.426], [7.47, 6.648, 5.598], [9.579, 6.276, 9.52], [10.263, 1.389, 10.27], [3.808, 7.034, 6.582], [6.338, 4.013, 10.091], [9.05, 5.288, 11.819], [5.039, 7.69, 5.753], [3.977, 0.344, 12.658], [0.074, 7.364, 11.576], [8.712, 10.184, 13.467], [7.65, 0.487, 10.766], [1.86, 5.634, 14.042], [6.71, 7.757, 7.859], [0.316, 5.029, 7.764], [7.427, 1.208, 9.417], [2.19, 8.523, 13.278], [4.504, 6.445, 7.956], [2.979, 3.756, 7.659], [8.927, 3.183, 13.299], [3.197, 0.222, 11.175], [7.963, 7.756, 11.248], [4.164, 3.02, 8.483], [9.166, 6.728, 11.038], [5.51, 5.962, 18.472], [4.05, 3.232, 5.335], [1.765, 6.15, 9.847], [5.555, 2.891, 5.92], [10.265, 0.077, 13.108], [9.461, 0.794, 8.766], [3.743, 1.508, 8.892], [9.966, 0.881, 7.236], [5.53, 0.041, 12.534], [0.534, 10.145, 6.924], [2.902, 4.169, 6.068], [2.411, 9.718, 8.663], [6.278, 5.676, 9.895], [6.595, 4.036, 5.408], [7.051, 3.74, 11.502], [0.008, 2.388, 6.96], [8.509, 7.782, 14.627], [2.148, 7.266, 14.292], [1.745, 5.483, 12.402], [2.511, 7.941, 11.787], [0.559, 6.25, 8.774], [9.084, 4.483, 6.006], [7.059, 7.086, 14.796], [1.488, 8.949, 7.578], [4.76, 3.661, 9.857], [8.576, 0.774, 6.426], [6.12, 1.372, 5.745], [6.996, 5.216, 7.707], [7.029, 0.372, 6.681], [1.541, 6.697, 11.375], [2.605, 8.134, 6.692], [6.599, 0.377, 8.305], [6.583, 7.89, 6.234], [3.641, 2.954, 15.087], [8.952, 7.428, 17.31], [6.576, 5.503, 22.657], [1.657, 0.255, 20.851], [3.806, 7.086, 18.447], [2.768, 9.002, 21.133], [5.456, 8.706, 18.522], [9.434, 3.754, 20.652], [7.206, 5.517, 14.624], [4.861, 8.961, 15.453], [3.471, 9.498, 13.693], [1.89, 3.514, 18.102], [4.134, 2.005, 22.621], [0.017, 1.821, 15.995], [0.182, 0.252, 22.238], [4.187, 0.256, 20.657], [9.383, 2.005, 22.612], [2.771, 2.005, 21.142], [8.018, 5.503, 21.129], [9.381, 5.508, 22.608], [6.578, 8.998, 22.657], [2.834, 2.07, 19.07], [1.325, 2.003, 22.665], [5.433, 0.25, 22.242], [4.185, 3.752, 20.658], [0.293, 9.075, 18.806], [9.183, 3.379, 16.297], [6.904, 3.751, 20.85], [1.81, 9.136, 17.354], [5.432, 7.25, 22.235], [2.969, 9.053, 19.036], [5.432, 3.751, 22.243], [8.02, 2.002, 21.135], [5.51, 2.665, 15.276], [0.392, 10.399, 16.67], [1.655, 3.753, 20.852], [6.942, 3.754, 17.745], [6.431, 7.558, 16.285], [9.432, 7.252, 20.646], [6.904, 0.252, 20.848], [8.071, 9.164, 19.005], [6.26, 10.27, 15.936], [5.107, 3.87, 18.581], [0.18, 3.753, 22.24], [7.114, 7.396, 18.242], [2.768, 5.505, 21.135], [1.324, 5.506, 22.659], [9.436, 0.257, 20.65], [8.259, 5.68, 19.041], [4.182, 7.25, 20.651], [6.577, 1.999, 22.661], [4.528, 0.01, 18.555], [8.285, 1.884, 19.08], [0.123, 2.171, 18.166], [9.519, 0.175, 18.545], [5.472, 1.73, 18.362], [3.798, 3.77, 17.14], [3.69, 7.814, 16.574], [3.535, 10.335, 16.797], [0.179, 7.252, 22.232], [2.962, 5.289, 19.038], [1.651, 7.253, 20.84], [4.134, 9.001, 22.607], [8.018, 9.002, 21.127], [8.959, 3.702, 18.364], [1.571, 7.184, 17.698], [6.902, 7.252, 20.84], [1.326, 9.0, 22.657], [10.28, 6.922, 18.619], [9.384, 9.004, 22.603], [4.133, 5.506, 22.613], [0.23, 4.877, 18.352], [7.196, 9.418, 12.159], [3.502, 1.614, 13.514], [1.793, 2.696, 16.172], [6.755, 1.884, 16.628], [9.074, 4.735, 14.642], [3.138, 4.737, 14.442], [8.589, 0.751, 16.666], [0.524, 5.224, 14.804], [8.27, 9.579, 15.493], [7.206, 2.792, 9.262]]}, "structure_after_r2SCAN": {"cell_angstrom": [10.5, 10.5, 28.0], "elements": "O O Si O O O O Si Si O O Si O O O Si O O Si Si Si O O Si O O O Si O O Si Si O O O O O Si Si O O O Si Si O O Si O O Si O O O O O O O O O Si O Si Si O O O O Si Si O O Si Hf O O O Hf Hf O O O Hf O Hf O Hf Hf O O Hf Hf O O O O Hf O O O O Hf Hf O Hf Hf O O O O O O O O O Hf Hf Hf Hf O O O O O Hf O O Hf O O O O Hf O O O Hf Hf O O O Hf O O O In O O In In O O O In O", "tags": "1000101110101100011011011111001100111011010100010001010111100101000010001122121211112122222221222112121221121122111212221221111111121222112212211111111111", "positions_angstrom": [[9.589, 2.722, 10.663], [0.514, 7.755, 8.134], [7.578, 5.099, 6.172], [5.448, 2.96, 7.526], [10.399, 0.2, 11.339], [6.96, 9.418, 5.955], [1.005, 9.243, 13.24], [8.698, 3.595, 11.813], [2.683, 0.535, 9.634], [1.35, 4.02, 5.588], [0.486, 1.171, 13.825], [0.034, 3.964, 6.572], [1.31, 1.444, 9.656], [6.346, 7.881, 13.659], [3.249, 5.728, 5.818], [6.077, 6.374, 8.426], [7.47, 6.648, 5.598], [9.625, 6.214, 9.549], [10.301, 1.341, 10.227], [3.808, 7.034, 6.582], [6.368, 4.003, 10.075], [9.154, 5.169, 11.838], [5.039, 7.69, 5.753], [4.093, 0.236, 12.55], [0.254, 7.167, 11.598], [8.929, 10.068, 13.391], [7.724, 0.471, 10.742], [2.174, 5.498, 13.92], [6.71, 7.757, 7.859], [0.316, 5.029, 7.764], [7.46, 1.2, 9.408], [2.369, 8.408, 13.152], [4.504, 6.445, 7.956], [2.979, 3.756, 7.659], [8.985, 2.992, 13.235], [3.221, 0.16, 11.127], [8.14, 7.691, 11.237], [4.164, 3.02, 8.483], [9.302, 6.622, 11.092], [6.017, 5.687, 18.161], [4.05, 3.232, 5.335], [1.841, 6.099, 9.74], [5.555, 2.891, 5.92], [10.452, -0.053, 12.944], [9.461, 0.794, 8.766], [3.743, 1.508, 8.892], [9.966, 0.881, 7.236], [5.624, -0.117, 12.374], [0.534, 10.145, 6.924], [2.902, 4.169, 6.068], [2.411, 9.718, 8.663], [6.29, 5.669, 9.889], [6.595, 4.036, 5.408], [7.089, 3.706, 11.476], [0.008, 2.388, 6.96], [8.893, 7.509, 14.296], [2.338, 7.156, 14.175], [2.058, 5.345, 12.277], [2.69, 7.831, 11.661], [0.559, 6.25, 8.774], [9.084, 4.483, 6.006], [7.41, 6.889, 14.491], [1.488, 8.949, 7.578], [4.788, 3.648, 9.85], [8.576, 0.774, 6.426], [6.12, 1.372, 5.745], [6.996, 5.216, 7.707], [7.029, 0.372, 6.681], [1.729, 6.567, 11.296], [2.605, 8.134, 6.692], [6.599, 0.377, 8.305], [6.583, 7.89, 6.234], [4.097, 2.887, 14.876], [9.423, 7.145, 16.968], [7.114, 5.189, 22.362], [2.195, -0.059, 20.556], [4.3, 6.794, 18.152], [3.306, 8.688, 20.838], [5.948, 8.437, 18.239], [9.972, 3.439, 20.357], [7.483, 5.31, 14.391], [5.257, 8.814, 15.219], [3.632, 9.389, 13.577], [2.398, 3.229, 17.883], [4.671, 1.691, 22.326], [0.523, 1.586, 15.742], [0.719, -0.062, 21.943], [4.725, -0.058, 20.362], [9.92, 1.691, 22.317], [3.309, 1.691, 20.847], [8.556, 5.188, 20.834], [9.918, 5.194, 22.313], [7.115, 8.684, 22.362], [3.365, 1.732, 18.773], [1.862, 1.689, 22.37], [5.97, -0.065, 21.947], [4.722, 3.438, 20.363], [0.789, 8.755, 18.478], [9.675, 3.115, 16.066], [7.441, 3.436, 20.555], [2.306, 8.816, 17.045], [5.969, 6.936, 21.94], [3.466, 8.759, 18.729], [5.97, 3.437, 21.948], [8.557, 1.688, 20.84], [5.946, 2.417, 14.98], [0.934, 10.158, 16.383], [2.192, 3.439, 20.556], [7.459, 3.472, 17.455], [6.876, 7.392, 16.003], [9.969, 6.938, 20.351], [7.442, -0.063, 20.552], [8.599, 8.856, 18.708], [6.729, 10.038, 15.728], [5.648, 3.582, 18.316], [0.717, 3.439, 21.945], [7.585, 7.122, 17.943], [3.306, 5.19, 20.84], [1.861, 5.191, 22.364], [9.973, -0.058, 20.355], [8.78, 5.397, 18.74], [4.72, 6.936, 20.356], [7.114, 1.685, 22.366], [5.027, -0.24, 18.271], [8.799, 1.578, 18.797], [0.633, 1.895, 17.918], [10.044, -0.099, 18.26], [5.988, 1.464, 18.073], [4.309, 3.513, 16.906], [4.16, 7.567, 16.288], [4.02, 10.083, 16.514], [0.717, 6.938, 21.937], [3.475, 4.996, 18.763], [2.188, 6.939, 20.545], [4.672, 8.687, 22.312], [8.556, 8.688, 20.832], [9.468, 3.412, 18.111], [2.071, 6.861, 17.404], [7.44, 6.938, 20.545], [1.863, 8.686, 22.362], [10.762, 6.636, 18.308], [9.921, 8.689, 22.308], [4.67, 5.191, 22.318], [0.74, 4.591, 18.099], [7.359, 9.35, 12.112], [3.702, 1.536, 13.388], [2.279, 2.497, 15.931], [7.252, 1.634, 16.292], [9.384, 4.56, 14.511], [3.518, 4.701, 14.321], [9.107, 0.477, 16.414], [0.849, 5.001, 14.648], [8.734, 9.222, 15.373], [7.242, 2.785, 9.229]]}, "run_times": ["melt and quench of 2 cells with the learned potential PET-MAD, 64 runs (154 atoms): 1,990 to 5,156 s each on 4 vCPUs (AMD EPYC, Intel Xeon).", "r²SCAN relaxation, 127 runs (154 atoms): 94 to 569 s each on 16 vCPUs (AMD EPYC, Intel Xeon).", "HSE06 single point, 4 runs (154 atoms): 332 to 412 s each on 16 vCPUs (AMD EPYC)."]}